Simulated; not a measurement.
{"formula": "CsKPdH2", "space_group": "I4mm", "property": "effective masses", "method": {"name": "r²SCAN without spin–orbit coupling or phonons, as the bare bands' conductivity masses, averaged over each edge's carriers at 300 K", "program": "The DFT code and BoltzTraP2 26.3.1", "known_error": "In our tests against HSE06 with spin–orbit coupling, r²SCAN's mean masses were 8% off for the electrons of 12 semiconductors and 13% off for the holes of nine, which were mostly too light."}, "notes": ["A carrier's mass is the harmonic mean over directions.", "The distance to the next band is the least at one k-point, among the states within 0.1 eV of the edge.", "Values are capped at 50 mₑ. A heavier mass is only rough, and the interpolation's noise can make it far too light.", "Coordinates of k are in the reciprocal axes of the conventional cell.", "The remaining notes are on the crystal's structure and ground state.", "The gap in r²SCAN is typically 20 to 30% too narrow, by our tests."], "structure": {"cell": {"a": 4.3, "c": 13.319}, "sites": [["Cs", "2a", 0, 0, 0], ["K", "2a", 0, 0, 0.2632], ["Pd", "2a", 0, 0, 0.6476], ["H", "2a", 0, 0, 0.5196], ["H", "2a", 0, 0, 0.7731]], "relaxed_in": "r²SCAN", "starting_structure": "a calculated one from the Open Quantum Materials Database"}, "values": {"electron_mass_mₑ": 0.44, "electron_masses_by_direction_mₑ": {"in the ab plane": 0.38, "along c": 0.63}, "electron_density_of_states_mass_mₑ": 1.2, "effective_density_of_conduction_states_at_300_K_per_cm3": 3.2e+19, "conduction_bottom_at": "near k = (0.47, 0, 0)", "distance_to_the_next_conduction_band_eV": 1.26, "hole_mass_mₑ": 2.1, "hole_masses_by_direction_mₑ": {"in the ab plane": 1.4, "along c": "over 50"}, "hole_density_of_states_mass_mₑ": 4.1, "effective_density_of_valence_states_at_300_K_per_cm3": 2.1e+20, "valence_top_at": "zone-boundary point k = (0.5, 0.5, 0.5)", "distance_to_the_next_valence_band_eV": 0.56}, "ground_state": {"method": "r²SCAN", "program": "dft", "energy_above_hull_meV_per_atom": 28, "magnetic_order": "none"}, "notes_on_the_results": {"notes": ["Holes, whose edge lies at the zone-boundary point k = (0.5, 0.5, 0.5): 1.40 mₑ in the ab plane and 250 along c, with a harmonic mean of 2.09. Their density-of-states mass, with all bands and valleys, is 4.09 mₑ. At the edge's own wavevector, the next band lies 0.62 eV lower. Among the states within 0.1 eV of the edge, that vertical distance falls to about 0.56 eV."]}, "run_times": {"this_property": ["r²SCAN single point with band energies, 6 runs (5 atoms, 72 k-points): from 10 s (bands at 48 k-points) to 26 s (bands at 320 k-points) on 4 vCPUs (Intel Xeon), summing to 1.8 min.", "BoltzTraP2, band interpolation and Boltzmann transport (5 atoms, 2 bands, 617 irreducible k-points): 19 s on 4 vCPUs (Intel Xeon).", "Together these used 8.3 vCPU-minutes."]}}